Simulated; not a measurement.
{"formula": "Ti3Cu2Ga", "space_group": "P4/mmm", "property": "Bader charges", "method": {"name": "r²SCAN, with Bader's analysis of the density", "program": "our DFT code", "known_error": "In our tests on over 100 crystals, our DFT code's and VASP's mean charges of an element differed by 0.01 e in the median, and by about 0.3 e at most, in perchlorates, where our DFT code's match a calculation with all the electrons."}, "notes": ["Sites are numbered by element in the order of the structure's list, and are given only where an element's atoms differ by 0.05 e or more.", "A Bader charge is not an oxidation state: in a salt it's usually smaller, and in an alloy it also counts how the atoms share the space.", "Our own script averages the atoms' charges, and gives any maximum of the density on a bond between two like atoms of a non-metal or metalloid to those atoms.", "Electrons between the atoms, as in an electride, count as an atom's unless the density has a maximum there.", "The remaining notes are on the crystal's structure and ground state.", "r²SCAN can give a metal moments that are too large, or that the real one lacks, and can choose the wrong order."], "caution": "The crystal's structure or ground state is in some doubt; see the notes after the results.", "values": {"mean_charges_e": {"Ti": 1.1, "Cu": -1.13, "Ga": -1.03}, "charges_of_unlike_sites_e": {"Ti1": 1.14, "Ti2": 1.08}, "mean_basin_volumes_Å3": {"Ti": 11.4, "Cu": 17.3, "Ga": 19.3}}, "structure": {"cell": {"a": 2.793, "c": 11.297}, "sites": [["Ti", "1a", 0, 0, 0], ["Ti", "2g", 0, 0, 0.3245], ["Cu", "2h", 0.5, 0.5, 0.162], ["Ga", "1d", 0.5, 0.5, 0.5]], "relaxed_in": "r²SCAN", "starting_structure": "a calculated one from the Alexandria database"}, "ground_state": {"method": "r²SCAN", "program": "our DFT code", "energy_above_hull_meV_per_atom": 72, "magnetic_order": "antiferromagnetic", "kind_of_order_is_decided_in_this_method": false}, "notes_on_the_results": {"notes": ["The remaining notes are on the crystal's structure and ground state.", "The magnetic order is undecided, since the lowest states are too close to rank with confidence."]}, "run_times": {"this_property": ["Our DFT code, r²SCAN single point with Bader charges (12 atoms, 648 k-points, spin-polarised): 49 s on 16 vCPUs (AMD EPYC)."]}}